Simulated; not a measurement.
{"formula": "LaSn", "space_group": "Cmcm", "property": "relaxed structure and formation energy", "method": {"name": "r²SCAN", "program": "dft", "known_error": "On alloys and other crystals with few anions or none in our tests, it missed measured formation enthalpies by 0.05 eV per atom and volumes by 1.5% on average. Its competing phases and elements may have used any of our builds. Put on one zero, their energies agreed within 0.13 meV per atom in nine of ten, but about one magnetic run in fifty ended in another state."}, "notes": ["A learned potential took the relaxation's first steps, and DFT finished it. No distortion of lower symmetry was looked for, except any that an order of spins or orbitals brings, so the crystal may be unstable against one.", "The states at the Fermi level are averaged over about 0.1 eV.", "A label such as La1 counts that element's sites, in the structure's order.", "A crystal with this formula and space group has been made, but this one began from another, predicted structure, and needn't have the same arrangement of atoms.", "The formation energy is relative to double hcp La and grey Sn.", "r²SCAN puts grey tin, the reference for Sn, about 0.1 eV per atom too far below white tin, the metal (against the real difference in Mehl et al., arXiv:2010.07168). So a metal's formation energy can be about 0.1 eV too high for each Sn atom, as our fit to measured intermetallics also finds, with a wide scatter. That changes its energy above the hull only where elemental Sn is a competing phase."], "values": {"formation_energy_eV_per_atom": -0.921, "energy_above_hull_meV_per_atom": 0, "cohesive_energy_eV_per_atom": 4.52, "band_gap_eV": 0.0, "states_at_fermi_level_per_eV_per_atom": 0.58, "unenhanced_sommerfeld_coefficient_mJ_per_K2_per_mol_of_atoms": 1.36, "density_g_per_cm3": 6.64, "volume_Å3_per_atom": 32.19, "magnetic_order": "antiferromagnetic", "kind_of_order_is_decided_in_this_method": true, "net_moment_μB_per_formula_unit": 0.0, "formation_energy_with_spin_orbit_eV_per_atom": -0.924, "band_gap_with_spin_orbit_eV": 0.0, "states_at_fermi_level_with_spin_orbit_per_eV_per_atom": 0.58, "dimensions_of_bonding": 3, "is_polar": false, "nearest_neighbours_Å": {"Sn–Sn": 2.99, "La–Sn": 3.32}, "neighbours": {"La1": "8 Sn (4 at 3.34 and 4 at 3.58 Å) and 5 La (2 at 3.88, 1 at 3.94 and 2 at 4.15 Å)", "La2": "6 Sn (2 at 3.32 and 4 at 3.34 Å) and 3 La (1 at 3.94 and 2 at 4.15 Å)", "Sn": "2 Sn at 2.99 and 3.09 Å and 7 La (1 at 3.32, 4 at 3.34 and 2 at 3.58 Å)"}, "lowest_mixture_of_other_formulas": [{"formula": "La5Sn4", "space_group": "Pnma", "share_of_atoms": 0.562, "formation_energy_eV_per_atom": -0.928, "structure_is_from": "the Materials Project"}, {"formula": "La3Sn4", "space_group": "Cmcm", "share_of_atoms": 0.438, "formation_energy_eV_per_atom": -0.861, "structure_is_from": "the Materials Project"}], "energy_above_that_mixture_meV_per_atom": -22}, "structure": {"cell": {"a": 4.825, "b": 14.626, "c": 7.297}, "sites": [["La", "4c", 0, 0.0453, 0.25], ["La", "4c", 0, 0.7762, 0.25], ["Sn", "8f", 0, 0.3967, 0.0448]], "relaxed_in": "r²SCAN", "before_relaxation": {"source": "a calculated one from the Alexandria database", "space_group": "Cmcm", "cell": {"a": 4.816, "b": 14.635, "c": 7.279}, "sites": [["La", "4c", 0, 0.045, 0.25], ["La", "4c", 0, 0.7759, 0.25], ["Sn", "8f", 0, 0.3963, 0.0441]]}}, "notes_on_the_results": {"notes": ["The values with spin–orbit coupling rest on a further run, with no atom moved and the spins started along c. All the others leave it out. The coupling's change in the states at the Fermi level is only rough, above all near a band's edge, since its tetrahedra aren't corrected for the bands' curvature.", "The hull is built from a list of measured and predicted phases of these elements, in the same method. Most of those were relaxed by a learned potential and then loosely by DFT, which in a few left the potential's cell as it was. Unlike the crystal, the competing phases and elements weren't searched for opposed orders of spins that no one atom holds, which could lower some of them.", "The relaxed crystal is itself among the listed phases.", "Each spin is spread over several atoms or lies between them. The spin density's absolute value adds up to 0.16 μB per formula unit, and the moments within atomic spheres, without their signs, to 0.05. The state that counts as parallel spins has a net moment of 0.11 μB per formula unit. DFT often gives a metal weak moments that the real one lacks, so this one's may not be real."]}, "run_times": {"relaxation_and_ground_state": ["The learned potential PET-MAD, first guess at the structure, which DFT may not use (8 atoms): 12 s on 4 vCPUs (AMD EPYC).", "r²SCAN single point, 7 runs (8 atoms): from 12 s (144 k-points, light settings) to 53 s (144 k-points, spin-polarised, light settings) on 4 vCPUs (AMD EPYC), summing to 3.2 min.", "r²SCAN single point, 3 runs (spin-polarised): from 15 s (16 atoms, 72 k-points, light settings) to 20 s (8 atoms, 360 k-points) on 16 vCPUs (AMD EPYC), summing to 53 s.", "r²SCAN relaxation (8 atoms, 144 k-points, spin-polarised, 5 steps): 24 s on 16 vCPUs (AMD EPYC).", "r²SCAN single point, 18 runs (spin-polarised): from 16 s (8 atoms, 72 k-points, light settings) to 5.0 min (16 atoms, 180 k-points) on 4 vCPUs (Intel Xeon), summing to 35 min.", "r²SCAN single point, 2 runs (16 atoms, 480 k-points, spin-polarised): 98 s to 5.7 min each on 16 vCPUs (Intel Xeon).", "r²SCAN single point with band energies (16 atoms, 180 k-points, bands at 118 k-points, spin-polarised): 2.2 min on 16 vCPUs (Intel Xeon).", "r²SCAN single point with density of states (16 atoms, 32 k-points, 256-point k-mesh for the density of states, spin-polarised): 2.4 min on 4 vCPUs (Intel Xeon).", "r²SCAN+SOC single point with density of states (16 atoms, 32 k-points, 256-point k-mesh for the density of states): 24 min on 16 vCPUs (Intel Xeon).", "Together these used 12 vCPU-hours."]}}